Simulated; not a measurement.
{"material": "amorphous SiO₂/largely crystalline HfO₂ with an oxide layer of 75% Ge and 25% Nb", "family": "dipole layers between amorphous silica and largely crystalline hafnia", "design": {"dopant": "Nb", "codopant": "Ge", "share": 75}, "added_cations_1e14_per_cm2": {"Ge": 5.44, "Nb": 1.81}, "method": "Learned potentials made this structure. NEP89 quenched the two films, and PET-MAD relaxed them, and then, with every mass set to 25 u, melted the middle of the stack at 5000 K, held it at 3200 K for 4.5 ps, cooled it to 1400 K in 9 ps and then to 100 K, and relaxed it. r²SCAN at 500 eV (PAW, Γ point, dipole correction) then relaxed it for up to 12 steps, towards 0.12 eV/Å. Atoms tagged 0 stayed where the potentials put them, and those tagged 2 moved as one body. The undoped stacks' and crystalline oxides' values were calculated beforehand in the DFT code, with the same PAW files. A threshold shift is the vacuum step of a blank, which is the same stack with a layer of HfO₂, less this stack's.", "check_against_measurements": "This method missed its check: for six elements, differences between mean shifts were 0.32 V off, where 0.25 was allowed and predicting no change gives 0.44. That supports a large change's direction, and not its size. The other quantities are unchecked. No measured shift was compared for Ge. No measured shift was compared for Nb.", "limits": "There is no silicon channel, gate metal or fixed charge, and the layer was put at the interface by hand. The potentials have no explicit long-range electrostatics. PET-MAD's energies favour large dipoles more than r²SCAN's do, so it probably exaggerates differences between layers. The slab's free faces can set its gap. The melt's height is fixed by an assumed volume for each oxide, which the added thickness mostly repeats.", "note": "This is one small glass. Its step scatters from glass to glass by 0.6 to 1.2 V, depending on the layer, so only the mean of many is a prediction. A state's shares are as the DFT code divides it among the atoms, and another division would give other shares.", "zero_of_the_shifts": "The blank only adds HfO₂ to HfO₂, which should shift nothing, yet its vacuum step lies 0.26 ± 0.05 V from that of the stack with no layer, for an unknown cause. So the zero of these shifts is unsure by about that much, and those from the blank were mostly more negative than the measured ones. This layer's mean shift is negative from the blank and positive from the stack with no layer, so the calculation doesn't show which way it moves a threshold.", "threshold_shift_of_all_cells_V": {"mean": -0.084, "standard_error": 0.078, "cells": 128, "mean_from_the_stack_with_no_layer": 0.18}, "r2SCAN": {"vacuum_step_hafnia_less_silica_eV": -1.336, "slab_gap_eV": 3.886, "highest_filled_state_shares": {"O": 0.95, "Si": 0.0, "Hf": 0.05, "Ge": 0.0, "Nb": 0.0}, "lowest_empty_state_shares": {"O": 0.35, "Si": 0.0, "Hf": 0.08, "Ge": 0.07, "Nb": 0.49}, "threshold_shift_V": -0.081, "largest_force_left_eV_per_angstrom": 0.058, "dopants": {"Ge": {"effective_coordination_number": 4.09, "oxygen_bond_angstrom": 1.767, "share_of_its_oxygens_on_Si": 0.24, "share_of_its_oxygens_on_Hf": 0.52}, "Nb": {"effective_coordination_number": 4.35, "oxygen_bond_angstrom": 1.888, "share_of_its_oxygens_on_Si": 0.1, "share_of_its_oxygens_on_Hf": 0.8}}, "Si_O_Si_bridges": 44, "oxygens_on_one_Si": 8, "O_O_bonds": 0}, "structure_from_the_learned_potentials": {"cell_angstrom": [10.5, 10.5, 29.0], "elements": "O O O O O O Si O O O O O Si Si O O Si O O Si O O Si Si O O O Si O Si Si O O O O O Si O O O Si O O Si Si Si O Si Si Si Si Si O O Si Si O O O O O Si O O Si O O O O O O O Hf O Hf Hf O Hf Hf Hf O Hf O O O O O O O Hf Hf O Hf Hf O O O O Hf O O O Hf O O O O Hf O O O O O Hf O O O Hf Hf Hf O Hf O O O Hf Hf O O O O O O O O O O Hf Hf O O O Hf O O O Ge O O Ge Ge O O O O O Nb O Nb O Ge O O Ge O Ge O O O", "tags": "1101110100001111010000111111010101100110101000101111100111111001100000012111212122221221212121112122112121121112211121111222212211221222212111221111111111111111111111111", "positions_angstrom": [[8.137, 4.362, 10.998], [2.582, 10.174, 12.844], [5.738, 10.232, 6.129], [5.955, 7.848, 10.651], [1.622, 5.598, 11.327], [4.509, 1.783, 10.356], [6.43, 6.566, 7.357], [4.334, 5.833, 10.962], [1.25, 0.537, 7.242], [0.655, 1.933, 5.122], [3.642, 8.702, 6.567], [6.142, 5.999, 8.879], [5.189, 2.263, 11.77], [5.078, 6.746, 9.854], [10.065, 1.291, 8.88], [4.883, 9.029, 12.639], [0.728, 7.141, 7.758], [2.231, 1.902, 9.274], [9.621, 7.134, 5.211], [8.644, 1.46, 8.096], [10.139, 5.967, 7.516], [3.02, 0.403, 5.449], [4.628, 5.369, 12.506], [10.119, 0.896, 12.251], [7.183, 10.327, 14.731], [0.503, 1.352, 13.522], [9.715, 6.578, 11.3], [1.193, 4.89, 12.727], [0.461, 9.756, 5.016], [6.014, 7.974, 12.255], [0.999, 1.764, 8.279], [5.828, 6.456, 12.917], [2.16, 6.698, 7.106], [0.904, 7.274, 9.336], [6.774, 2.147, 11.548], [4.944, 6.432, 6.643], [1.363, 0.512, 5.626], [7.86, 2.43, 9.162], [9.323, 2.02, 11.429], [7.773, 0.113, 7.87], [3.496, 0.884, 9.457], [8.379, 9.39, 5.7], [1.036, 6.056, 13.862], [7.14, 9.61, 6.757], [4.124, 10.233, 6.506], [3.674, 7.267, 7.278], [4.717, 1.213, 12.9], [10.28, 2.947, 6.106], [0.77, 6.921, 10.887], [8.171, 9.464, 13.824], [1.904, 9.741, 11.446], [8.042, 2.743, 10.755], [2.076, 3.603, 13.166], [0.056, 8.493, 7.163], [9.87, 8.713, 5.71], [4.113, 10.27, 13.334], [0.597, 0.148, 11.206], [1.44, 8.204, 11.606], [10.21, 4.299, 12.518], [6.784, 9.58, 17.95], [0.266, 3.247, 15.411], [9.252, 5.818, 6.159], [8.962, 2.128, 6.644], [7.441, 8.448, 12.78], [9.02, 5.27, 12.02], [9.746, 4.379, 5.515], [3.961, 7.389, 8.873], [6.796, 8.162, 7.42], [7.65, 5.815, 6.565], [4.055, 0.388, 8.0], [0.745, 3.134, 7.422], [2.969, 10.058, 10.249], [5.21, 6.675, 22.453], [8.734, 4.23, 20.148], [5.793, 9.642, 15.999], [8.602, 5.546, 18.53], [5.209, 2.791, 23.927], [6.876, 8.089, 19.789], [3.459, 4.087, 23.557], [5.096, 0.297, 18.777], [1.71, 2.792, 23.929], [6.96, 9.338, 23.554], [10.46, 0.308, 22.168], [6.959, 2.838, 21.972], [0.748, 2.065, 18.121], [5.212, 8.044, 23.925], [5.209, 10.484, 23.979], [6.414, 5.198, 15.798], [3.457, 2.837, 21.972], [1.863, 5.882, 18.226], [3.459, 9.338, 23.554], [10.437, 6.485, 18.487], [6.957, 4.088, 23.557], [10.462, 3.095, 19.85], [8.499, 9.313, 20.071], [1.008, 7.957, 15.818], [3.459, 0.31, 22.165], [3.069, 10.059, 19.597], [8.707, 6.674, 22.455], [10.463, 8.088, 21.968], [0.223, 10.101, 19.342], [8.976, 1.674, 20.085], [10.46, 9.335, 23.556], [8.964, 8.36, 14.757], [3.46, 5.56, 22.168], [1.887, 10.336, 16.885], [5.036, 1.679, 20.368], [1.709, 6.674, 22.452], [1.835, 4.275, 19.512], [1.706, 1.79, 20.352], [3.846, 6.295, 18.421], [8.71, 8.043, 23.926], [8.709, 10.484, 23.984], [6.992, 3.022, 19.833], [2.033, 5.378, 16.346], [9.04, 1.26, 16.883], [10.46, 2.835, 21.975], [8.528, 0.143, 18.535], [10.304, 8.104, 19.759], [3.465, 3.075, 19.943], [5.296, 1.106, 16.714], [5.21, 1.424, 22.454], [3.46, 8.087, 21.97], [1.709, 5.233, 23.98], [5.209, 5.234, 23.981], [5.464, 5.188, 17.758], [1.709, 1.424, 22.456], [8.711, 2.793, 23.929], [4.315, 3.86, 16.812], [5.146, 4.109, 19.568], [8.706, 5.233, 23.983], [6.958, 5.56, 22.167], [1.732, 7.097, 20.355], [6.963, 8.088, 21.969], [1.709, 8.042, 23.923], [6.962, 0.312, 22.166], [1.71, 10.483, 23.982], [3.62, 7.997, 19.787], [10.458, 4.088, 23.558], [6.888, 1.354, 18.798], [5.247, 6.891, 20.418], [8.667, 6.852, 20.244], [8.711, 1.425, 22.458], [10.457, 5.56, 22.169], [4.269, 9.143, 17.48], [6.331, 7.822, 15.369], [2.616, 8.708, 16.65], [5.319, 9.324, 20.09], [2.04, 8.017, 18.207], [9.831, 7.925, 16.245], [2.418, 6.316, 14.908], [8.238, 5.675, 13.377], [6.878, 6.67, 18.29], [9.415, 8.786, 17.697], [3.43, 1.785, 18.269], [4.945, 3.783, 12.334], [7.419, 6.402, 14.944], [4.195, 10.076, 14.908], [1.715, 0.421, 18.675], [3.57, 5.632, 13.684], [1.452, 2.506, 14.358], [9.108, 10.339, 12.893], [9.864, 3.987, 17.912], [3.966, 2.213, 16.539], [7.175, 4.093, 18.115], [10.1, 2.6, 16.853], [8.875, 6.369, 16.334], [2.802, 1.928, 15.291], [3.418, 7.645, 15.468]]}, "structure_after_r2SCAN": {"cell_angstrom": [10.5, 10.5, 29.0], "elements": "O O O O O O Si O O O O O Si Si O O Si O O Si O O Si Si O O O Si O Si Si O O O O O Si O O O Si O O Si Si Si O Si Si Si Si Si O O Si Si O O O O O Si O O Si O O O O O O O Hf O Hf Hf O Hf Hf Hf O Hf O O O O O O O Hf Hf O Hf Hf O O O O Hf O O O Hf O O O O Hf O O O O O Hf O O O Hf Hf Hf O Hf O O O Hf Hf O O O O O O O O O O Hf Hf O O O Hf O O O Ge O O Ge Ge O O O O O Nb O Nb O Ge O O Ge O Ge O O O", "tags": "1101110100001111010000111111010101100110101000101111100111111001100000012111212122221221212121112122112121121112211121111222212211221222212111221111111111111111111111111", "positions_angstrom": [[8.162, 4.382, 10.968], [2.629, 10.181, 12.874], [5.738, 10.232, 6.129], [5.96, 7.846, 10.642], [1.665, 5.653, 11.288], [4.535, 1.808, 10.333], [6.43, 6.566, 7.357], [4.361, 5.81, 10.95], [1.25, 0.537, 7.242], [0.655, 1.933, 5.122], [3.642, 8.702, 6.567], [6.142, 5.999, 8.879], [5.237, 2.254, 11.745], [5.08, 6.745, 9.848], [10.066, 1.282, 8.873], [4.907, 8.994, 12.648], [0.728, 7.141, 7.758], [2.239, 1.894, 9.267], [9.621, 7.134, 5.211], [8.644, 1.46, 8.096], [10.139, 5.967, 7.516], [3.02, 0.403, 5.449], [4.668, 5.345, 12.489], [10.172, 0.936, 12.213], [7.306, 10.357, 14.639], [0.488, 1.354, 13.553], [9.743, 6.602, 11.26], [1.252, 4.894, 12.665], [0.461, 9.756, 5.016], [6.04, 7.95, 12.246], [0.999, 1.764, 8.279], [5.861, 6.437, 12.902], [2.16, 6.698, 7.106], [0.923, 7.326, 9.324], [6.82, 2.146, 11.518], [4.944, 6.432, 6.643], [1.363, 0.512, 5.626], [7.876, 2.453, 9.143], [9.37, 2.063, 11.403], [7.773, 0.113, 7.87], [3.517, 0.895, 9.455], [8.379, 9.39, 5.7], [1.093, 6.021, 13.836], [7.14, 9.61, 6.757], [4.124, 10.233, 6.506], [3.674, 7.267, 7.278], [4.792, 1.179, 12.862], [10.28, 2.947, 6.106], [0.795, 6.969, 10.872], [8.265, 9.466, 13.727], [1.96, 9.779, 11.459], [8.077, 2.764, 10.732], [2.117, 3.559, 13.003], [0.056, 8.493, 7.163], [9.87, 8.713, 5.71], [4.172, 10.258, 13.333], [0.713, 0.255, 11.188], [1.436, 8.259, 11.606], [10.264, 4.318, 12.452], [6.947, 9.65, 17.846], [0.441, 3.325, 15.346], [9.252, 5.818, 6.159], [8.962, 2.128, 6.644], [7.478, 8.419, 12.756], [9.069, 5.285, 11.97], [9.746, 4.379, 5.515], [3.961, 7.389, 8.873], [6.796, 8.162, 7.42], [7.65, 5.815, 6.565], [4.055, 0.388, 8.0], [0.745, 3.134, 7.422], [3.042, 10.067, 10.274], [5.379, 6.753, 22.37], [8.902, 4.306, 20.087], [5.953, 9.69, 15.947], [8.76, 5.618, 18.459], [5.378, 2.869, 23.844], [7.041, 8.156, 19.712], [3.628, 4.165, 23.474], [5.253, 0.377, 18.701], [1.879, 2.87, 23.846], [7.13, 9.416, 23.471], [10.629, 0.386, 22.085], [7.128, 2.915, 21.889], [0.927, 2.141, 18.033], [5.381, 8.121, 23.842], [5.378, 10.562, 23.896], [6.574, 5.221, 15.751], [3.627, 2.914, 21.889], [2.007, 5.936, 18.178], [3.629, 9.416, 23.471], [10.591, 6.559, 18.411], [7.126, 4.165, 23.474], [10.624, 3.165, 19.774], [8.658, 9.388, 19.984], [1.155, 7.99, 15.718], [3.629, 0.387, 22.082], [3.233, 10.135, 19.517], [8.877, 6.752, 22.372], [10.632, 8.166, 21.885], [0.388, 10.161, 19.264], [9.138, 1.747, 20.001], [10.629, 9.413, 23.473], [9.103, 8.397, 14.655], [3.63, 5.638, 22.085], [2.057, 10.381, 16.802], [5.184, 1.744, 20.287], [1.878, 6.751, 22.369], [1.985, 4.332, 19.466], [1.875, 1.843, 20.269], [3.99, 6.344, 18.362], [8.879, 8.12, 23.843], [8.878, 10.562, 23.901], [7.171, 3.089, 19.754], [2.152, 5.406, 16.314], [9.208, 1.332, 16.818], [10.63, 2.913, 21.892], [8.684, 0.203, 18.449], [10.479, 8.176, 19.676], [3.622, 3.135, 19.864], [5.441, 1.167, 16.63], [5.38, 1.502, 22.371], [3.63, 8.165, 21.887], [1.878, 5.311, 23.897], [5.378, 5.311, 23.898], [5.609, 5.243, 17.704], [1.879, 1.502, 22.373], [8.88, 2.871, 23.846], [4.462, 3.911, 16.751], [5.307, 4.166, 19.5], [8.875, 5.311, 23.9], [7.127, 5.638, 22.084], [1.896, 7.17, 20.272], [7.132, 8.166, 21.886], [1.878, 8.12, 23.84], [7.131, 0.39, 22.084], [1.88, 10.561, 23.899], [3.785, 8.071, 19.684], [10.628, 4.165, 23.476], [7.049, 1.411, 18.738], [5.411, 6.963, 20.331], [8.833, 6.927, 20.163], [8.881, 1.503, 22.375], [10.626, 5.638, 22.086], [4.43, 9.155, 17.428], [6.452, 7.86, 15.33], [2.792, 8.755, 16.561], [5.491, 9.4, 19.999], [2.187, 8.072, 18.119], [9.977, 7.979, 16.145], [2.474, 6.344, 14.868], [8.3, 5.694, 13.325], [7.032, 6.729, 18.219], [9.574, 8.86, 17.59], [3.578, 1.845, 18.177], [4.993, 3.762, 12.327], [7.545, 6.442, 14.902], [4.293, 10.078, 14.907], [1.877, 0.485, 18.583], [3.596, 5.586, 13.653], [1.552, 2.509, 14.265], [9.163, 10.307, 12.728], [10.012, 4.049, 17.844], [4.103, 2.271, 16.446], [7.333, 4.16, 18.052], [10.263, 2.675, 16.78], [9.019, 6.43, 16.262], [2.95, 1.992, 15.176], [3.544, 7.639, 15.391]]}, "run_times": ["melt and quench of 2 cells with the learned potential PET-MAD, 64 runs (169 atoms): 3,325 to 6,371 s each on 4 vCPUs (AMD EPYC, Intel Xeon).", "r²SCAN relaxation, 128 runs (169 atoms): 109 to 1,990 s each on 16 vCPUs (AMD EPYC, Intel Xeon).", "HSE06 single point, 4 runs (169 atoms): 419 to 728 s each on 16 vCPUs (AMD EPYC, Intel Xeon)."]}